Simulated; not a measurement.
{"formula": "Hf4Ru5Ga", "space_group": "P4/mmm", "property": "plasma frequency and Fermi velocity", "method": {"name": "r²SCAN", "program": "The DFT code and BoltzTraP2 26.3.1", "known_error": "In our tests on 28 metals, its plasma frequencies missed the measured ones by 13% in the median and were mostly too high, most of all in the magnets Fe and FeSn, at 1.7 and 2.6 times the measured."}, "notes": ["BoltzTraP2 interpolated the bands from 814 irreducible k-points. The sums over the Fermi surface are at 300 K, without spin–orbit coupling. The plasma frequency is Drude's, unscreened. All electrons are taken to have one mean free path λ, which isn't calculated. Correlations that make electrons heavier are left out."], "values": {"plasma_frequency_eV": 4.04, "rms_fermi_velocity_1e5_m_per_s": 7.26, "resistivity_times_mean_free_path_1e-16_ohm_m2": 22.9, "lowest_plasma_frequency_eV": 3.12, "highest_plasma_frequency_eV": 4.43, "resistivity_times_mean_free_path_along_best_axis_1e-16_ohm_m2": 19.5, "resistivity_times_mean_free_path_along_worst_axis_1e-16_ohm_m2": 34.8}, "structure": {"cell": {"a": 3.209, "c": 15.734}, "sites": [["Hf", "2g", 0, 0, 0.1038], ["Hf", "2g", 0, 0, 0.3113], ["Ru", "1c", 0.5, 0.5, 0], ["Ru", "2h", 0.5, 0.5, 0.2045], ["Ru", "2h", 0.5, 0.5, 0.409], ["Ga", "1b", 0, 0, 0.5]], "relaxed_in": "r²SCAN", "starting_structure": "a calculated one from the Open Quantum Materials Database"}, "ground_state": {"method": "r²SCAN", "program": "dft", "energy_above_hull_meV_per_atom": 7, "magnetic_order": "none"}, "notes_on_the_results": {"notes": ["The plasma frequency is 4.43 eV in the ab plane and 3.12 along c, with a root mean square of 4.04. On their own k-mesh, these sums have 0.19 states per eV and atom at the Fermi level.", "The resistivity times λ is 19.5 × 10⁻¹⁶ Ω m² in the ab plane and 34.8 along c, with a harmonic mean of 22.9."]}, "run_times": {"this_property": ["r²SCAN single point with band energies (10 atoms, 288 k-points, bands at 63 k-points): 22 s on 4 vCPUs (AMD EPYC).", "r²SCAN single point with band energies, 6 runs (10 atoms, 288 k-points): from 13 s (bands at 132 k-points) to 28 s (bands at 320 k-points) on 16 vCPUs (AMD EPYC), summing to 2.1 min.", "BoltzTraP2, band interpolation and Boltzmann transport, 4 runs (10 atoms, 8 bands): from 6 s (63 irreducible k-points) to 12 s (814 irreducible k-points) on 4 vCPUs (AMD EPYC), summing to 34 s.", "Together these used 38 vCPU-minutes."]}}